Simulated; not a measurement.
{"property": "core-level binding energies and their shifts (XPS)", "surface": "bare Cu(111)", "species": "BH3 (borane), adsorbed whole. Its B is bonded to 3 Cu of the surface; 3 of its H are each bonded to 1 Cu of the surface.", "structure_from": "r²SCAN+rVV10 in our DFT code relaxed it, after a search with a learned potential. It's the lowest structure found in which the adsorbate stays whole, and its reactions, which may lead lower, weren't searched for. In that functional it lies at -1.69 eV from the clean slab and the free adsorbate.", "series": ["Core levels after adsorption of compounds of B on bare Cu(111), changing the ligands", "Core levels after adsorption of the compounds MH3 on bare Cu(111), changing the central atom M", "Core levels after adsorption of BH3 on the close-packed faces of bare metals, changing the metal", "Core levels after adsorption of BH3 on the metals, nitrides and oxides that meet in selective deposition, changing the surface"], "slab": "The slab was cut from the bulk crystal, with 4 atomic layers. The lowest 2 are held at the bulk's places. Here its cell has 64 Cu, B and 3 H in all, on 0.88 nm², which makes 1.14 of the added species per nm².", "definition": "A binding energy is the energy that takes one electron out of that atom's core shell, with the other electrons relaxed and the nuclei held, as in the main line of an X-ray photoelectron spectrum (XPS). It counts from the Fermi level. For a shift from a gas, the clean face's work function is added. A shift is this line less the other, so that a positive one is a higher binding energy. Its initial-state part is the change in the depth of the shell's Kohn–Sham level without a hole, and its final-state part is the rest, which is negative where the hole is better screened. Satellites, multiplets and vibrations are left out.", "method": "Plane-wave PAW DFT in VASP 6.6.1, in r²SCAN, RPBE and PBEsol, all on that one structure, with a cutoff of 450 eV, real-space projectors, Gaussian smearing of 0.15 eV, a shifted 4×4 mesh, and the Coulomb kernel cut off across the vacuum. The PAW files are Cu, B and H. Each energy is the difference of two self-consistent total energies, with and without the hole (ΔSCF). The hole is spherical and has no spin, and the rest of the core is frozen. The runs have no spin. The electron goes to the Fermi level. Our own classical correction, for a charge and its mirror image with the calculated dipole, takes out the repulsion of the hole's periodic images. Charges are Bader's, from critic2, and count the hole's own. They're only a rough guide to a shift, since a hole makes its atom's basin swell, and the border between two atoms of one element moves easily. So a species' gain of Bader electrons overstates what the hole draws from the slab, most of all where its atom is bonded to the surface. A bond here is a distance within about 0.4 Å of the sum of two covalent radii.", "scale": "The calculation gives only differences, so each functional is made to match one measured line of each element, which no shift depends on: B 1s at 199.98 eV in BCl3 gas (as given by Beach, 1985); Cu 2p3/2 at 932.7 eV from the Fermi level in copper (as given by the X-Ray Data Booklet).", "known_errors": "Our lab check was on faces of metals, clean and with atoms or small molecules. r²SCAN missed 19 measured shifts of the substrate's own top atoms by 0.07 eV on average, or 20% of their mean size (RPBE by 0.06 eV and PBEsol by 0.06 eV), and by 0.1 at most, and had the right sign in 15 of the 15 of 0.2 eV or more. It missed 34 binding energies by 0.20 eV on average, or 0.05% (RPBE by 0.26 eV and PBEsol by 0.27 eV), and by 0.7 at most. In a change of those from one species or surface to another it missed by 0.29 eV, or 23% of the changes' mean size. That met our own marks. It had no case like this one, with such a species on this sort of substrate, so these values' errors may be larger. On the molecules by which we chose the PAW files, r²SCAN's shifts differed on average from those of all-electron PySCF, whose whole core relaxes, by 0.10 eV for B (3%; 5 molecules; 0.12 eV in the final-state part alone) and 0.09 eV for Cu (16%; 3 molecules; 0.10 eV in the final-state part alone). In tests on Al, Cu or Ru, a line moved by 0.02 eV on average and 0.07 at most with the holes twice as far apart, at the same coverage (6 holes, in PBEsol); by 0.01 eV on average and 0.02 at most with a finer k-mesh (6 holes, in PBEsol); by 0.04 eV on average and 0.14 at most with a cutoff of 600 eV and exact projectors (6 holes, in r²SCAN). At the top of a tall species the holes' distance moved one by 0.11 eV. No thicker slab of a metal was tested. No shift of a surface species from a free molecule was checked against measurements, and such a one also has the error of the face's vacuum level. The lines are for this coverage, and include the field of the species in the other cells. In three PBEsol tests outside metals, a quarter of the coverage moved a line by 0.14 to 0.37 eV, or 14 to 27% of the species' change to the vacuum level. A line also depends on its structure: bonds 0.02 Å shorter moved one molecule's Hf 4f by 0.22 eV.", "substrate": {"about": "Its own lines are of a hole in a supercell of 64 atoms of the bulk crystal, at the slab's calculated lattice. The scales' crystals have lattices of their own, so even a pure metal's line can differ a little from the one that sets its scale.", "binding_energy_eV": {"Cu 2p3/2": {"r²SCAN": 932.8, "RPBE": 932.81, "PBEsol": 932.81}}, "clean_face's_work_function_eV": {"r²SCAN": 4.85, "RPBE": 4.61, "PBEsol": 4.92}, "work_function_with_the_species_in_r²SCAN_eV": 4.86}, "lines": [{"line": "B 1s", "atom": "B1", "which_is": "B in BH3, bonded to 3 H, and to 3 Cu of the surface", "atoms_like_it_with_itself": 1, "bond_lengths_ang": {"H": [1.24, 1.24, 1.24], "surface Cu": [2.11, 2.11, 2.11]}, "height_over_the_clean_face's_outermost_heavy_atom_ang": 1.6, "binding_energy_eV": {"r²SCAN": 187.78, "RPBE": 188.21, "PBEsol": 188.11}, "shifts": [{"from": "free BH3's B bonded to 3 H", "eV": {"r²SCAN": -5.21, "RPBE": -5.4, "PBEsol": -5.16}, "initial-state_part_in_r²SCAN_eV": 0.03, "final-state_part_in_r²SCAN_eV": -5.24}], "in_r²SCAN": {"bader_charge_without_and_with_the_hole_e": [1.28, -0.43], "species'_gain_of_bader_electrons_with_the_hole": 0.97, "correction_for_the_hole's_images_already_included_eV": 0.0}}, {"line": "Cu 2p3/2", "atom": "Cu2", "which_is": "surface Cu bonded to H and 9 Cu, and to B of the species", "atoms_like_it_with_itself": 3, "bond_lengths_ang": {"H": [1.86], "Cu": "2.50 to 2.59", "species B": [2.11]}, "height_over_the_clean_face's_outermost_heavy_atom_ang": 0.1, "binding_energy_eV": {"r²SCAN": 932.84, "RPBE": 932.85, "PBEsol": 932.86}, "shifts": [{"from": "the substrate's own line", "eV": {"r²SCAN": 0.03, "RPBE": 0.04, "PBEsol": 0.04}, "initial-state_part_in_r²SCAN_eV": 0.12, "final-state_part_in_r²SCAN_eV": -0.09}], "in_r²SCAN": {"bader_charge_without_and_with_the_hole_e": [0.08, 0.59], "correction_for_the_hole's_images_already_included_eV": 0.0}}], "agreement_of_the_functionals": {"shifts_whose_sign_they_agree_on": 1, "shifts_whose_sign_they_disagree_on": 0, "other_shifts_within_0.1_eV_of_zero_in_one_or_more": 1, "their_mean_span": "0.13 eV, or 5% of the shifts' mean size"}, "clean_face's_top_atoms'_binding_energies_in_r²SCAN_eV": ["Cu bonded to 9 Cu, 0.0 Å deep: 932.48", "Cu bonded to 12 Cu, 2.0 Å deep: 932.77"], "structure": {"about": "In Å, with z along the outward normal. The atoms with lines are numbered, and the rest of the species and the slab's nearest atoms follow.", "cell_ang": [[10.07, 0.0, 0.0], [-5.035, 8.721, 0.0], [0.0, 0.0, 19.0]], "atoms": ["B1 0.00 0.00 0.00", "Cu2 0.00 1.50 -1.49", "H 1.03 -0.59 0.36", "H -1.04 -0.59 0.34", "H -0.01 1.20 0.34", "Cu -1.30 -0.75 -1.49", "Cu 1.29 -0.74 -1.50", "Cu 1.26 3.65 -1.58", "Cu -1.27 3.65 -1.58", "Cu -1.24 2.17 -3.59", "Cu 0.01 -0.01 -3.53", "Cu 1.26 2.17 -3.59", "Cu 2.55 1.47 -1.59", "Cu -2.55 1.47 -1.59", "Cu -5.04 5.78 -1.59", "Cu 2.50 5.80 -1.58", "Cu -3.80 -0.73 -1.58", "Cu -6.28 -0.73 -1.58", "Cu -2.51 5.80 -1.58", "Cu 0.01 4.35 -3.59", "Cu -2.50 -0.01 -3.59"]}, "run_times": ["the ground state of a slab in VASP, in PBEsol and then RPBE and then r²SCAN (68 atoms): 1,655 s on 16 vCPUs (AMD EPYC).", "a core hole of a slab in VASP, in PBEsol and then RPBE and then r²SCAN, 2 runs (68 atoms): 1,147 to 1,534 s each on 16 vCPUs (AMD EPYC)."]}